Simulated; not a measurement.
{"formula": "TiVS2", "space_group": "Pmma", "property": "optical response and colour of a metal", "method": {"name": "r²SCAN", "program": "dft", "known_error": "In our tests on 21 metals, its reflectance near 633 nm missed the measured one by 4 percentage points in the median, but by 19 to 28 in copper, TiN and AuAl₂, and in an earlier test by 38 in VN."}, "notes": ["The spectrum is that of independent particles, without local fields or spin–orbit coupling. The free electrons' damping isn't calculated, but taken as 0.1 eV. The transitions between bands are smeared by 0.1 eV, and their lifetimes, which would smooth peaks and dips, are left out.", "A reflectance is a flat surface's at normal incidence, and the colour is that of its mirror reflection in daylight. They and ε are means over polarisations. The film is free-standing and has that mean ε, and the sunlight is AM1.5G. The sphere is far smaller than the wavelength, and a value for a range is a mean over photon energy.", "These are the figures of the magnetic order that is given, and can change much with that order. The plasma energy and colour can be far off if the moments are false.", "The lowest plasmon is taken as the first energy at which ε₁ rises through zero with an ε₂ under 2, or under 5 if that zero is sharp. The strongest peak of energy loss can lie far higher. Over 8 eV ε₁ often grazes zero, so the plasmon can be many eV wide, and another zero could have counted. Its energy hasn't been tested against measurement.", "The remaining notes are on the crystal's structure and ground state.", "Without a U, r²SCAN can turn an insulating sulfide or selenide with moments into a metal, as r²SCAN did GaV₄S₈ in our tests, though most such metals had no gap in HSE06 either.", "r²SCAN can give a metal moments that are too large, or that the real one lacks, and can choose the wrong order."], "structure": {"cell": {"a": 6.006, "b": 3.558, "c": 5.899}, "sites": [["Ti", "2a", 0, 0, 0], ["V", "2d", 0, 0.5, 0.5], ["S", "2e", 0.25, 0, 0.3431], ["S", "2f", 0.25, 0.5, 0.838]], "relaxed_in": "r²SCAN", "starting_structure": "a calculated one from the Alexandria database"}, "values": {"unscreened_plasma_energy_of_free_electrons_eV": 1.64, "least_unscreened_plasma_energy_over_polarisations_eV": 1.47, "polarisation_of_plasmon_and_onset": "along b", "lowest_plasmon_eV": 20.91, "interband_onset_eV": null, "reflectance_percent": {"450 nm": 34, "550 nm": 39, "633 nm": 42, "650 nm": 42}, "permittivity_at_633_nm": {"ε1": 4.9, "ε2": 13}, "interband_ε2": {"0.5 eV": 23, "0.75 eV": 17, "1 eV": 21, "1.25 eV": 15, "1.5 eV": 12, "2 eV": 13, "3 eV": 8.1, "5 eV": 5.8}, "colour_CIELAB": {"L*": 69, "a*": 1, "b*": 7, "C*": 7}, "sunlight_absorbed_by_an_opaque_piece_percent": 58, "daylight_through_a_10_nm_film_percent": 39, "width_of_hyperbolic_range_eV": 0.0, "absorption_of_a_small_sphere_in_water_um2_per_um3": {"400 to 700 nm": 18, "700 to 1350 nm": 6.9}, "mean_interband_ε2_from_800_to_2500_nm": 17}, "ground_state": {"method": "r²SCAN", "program": "dft", "energy_above_hull_meV_per_atom": 81, "magnetic_order": "antiferromagnetic"}, "notes_on_the_results": {"notes": ["The free electrons' plasma energy is 1.64 eV (1.7 along a, 1.8 along b and 1.5 along c). The plasmon is given for light polarised along b, where the crystal conducts best. That polarisation's ε₁ first rises through zero at 0.17 eV, but with an ε₂ of 131 that is too damped to count as a plasmon. The lowest zero that is sharp, or has little loss, is the plasmon at 20.91 eV.", "Up to 8 eV, the mean ε₂ of the transitions between bands has a local peak of 9.0 at 6.6 eV. For light polarised along b, the ε₂ of the transitions between bands is already over 1 at 0.3 eV, the lowest energy that is looked at, so no onset is given. A clear window, in which it stays under 1 just above the plasmon, is looked for only where the plasmon lies under 5 eV.", "At 633 nm, depending on the polarisation, it reflects 46% along a, 37% along b and 42% along c, a contrast of 9 points.", "Between 0.5 and 5 eV, a small sphere of it in water absorbs with its most prominent peak at 3.32 eV, where its cross-section for each volume is 31 μm² per μm³ and ε is 1.4 + 6.5i for the polarisation that absorbs most. The sphere's plasmon needs ε₁ near −3.5 and a small ε₂.", "From 0.3 eV, the lowest energy that is looked at, to 0.98 eV, ε₁ is negative for one polarisation and positive for another, and that is the widest of several such stretches. But to count as hyperbolic it has to be larger in size than ε₂ in both, and no such range is 0.05 eV wide. Within that stretch it comes nearest at 0.80 eV, where ε is 25 + 22i along a, −8.4 + 14i along b and 22 + 18i along c.", "The remaining notes are on the crystal's structure and ground state.", "The crystal's relaxation began in space group Pmc2_1 with 8 atoms in the primitive cell, and ended within 0.03 Å of the higher symmetry of space group Pmma."]}, "run_times": {"this_property": ["r²SCAN single point with independent-particle optics (8 atoms, 672 k-points, 168-point k-mesh for the optics, 97 bands, k·p interpolation between the k-points, spin-polarised): 56 s on 16 vCPUs (AMD EPYC)."]}}